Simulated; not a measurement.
{"material": "ZrO2 with Sr on 6.25% of the cation sites and Nb on 12.5% of the cation sites, stress-free", "series": ["Fluorite oxides with 2 Sr on cation sites and 4 Nb on cation sites, in a cell of 32 formula units, stress-free: the host changes", "ZrO2 with 2 X on cation sites and 4 Nb on cation sites, in a cell of 32 formula units, stress-free: the element X changes", "ZrO2 with n Sr on cation sites and 2n Nb on cation sites, in a cell of 32 formula units, stress-free: the number n changes"], "method": "Plane-wave PAW DFT in our DFT code, with static nuclei, in a neutral periodic cell of 32 formula units, Zr26Nb4Sr2O64. Structures were searched with the learned potential PET-MAD, which also proposed the steps, and relaxed on r²SCAN+rVV10's forces at the k-point (¼, ¼, ¼). Values in r²SCAN, PBEsol and LDA are each relaxed again in that functional, on its own lattice, and HSE06's are single points on the r²SCAN+rVV10 structures. Energies, gaps and charges are taken on four k-points that include Γ, after a search for lower electronic states, which also tries spin in the main method, and in the others if the gap is narrow. A gap is between the last filled and the first empty level there, a defect's included. The smooth cutoff is centred at 570 eV, or 510 eV in HSE06. The cell's edges are free and its angles held. The polar phase's long axis is a, its polar and spacer layers alternate along b, and its polar axis is c. Space groups are those of the pure oxides. The starting state was tested for a plateau by relaxing its atoms further, towards 0.001 eV/Å, and then its cell if they moved, and any fall of over 0.5 meV per formula unit was kept. The reversed states and any minimum on a route weren't tested so. The cations are in one fixed quasi-random arrangement. Coordinations are Hoppe's effective ones, with their weighted bond lengths. The dopants' and vacancies' sites aren't searched again in the reversed state, so it can differ in energy. Uniform reversal is a climbing elastic band on which the rows of anions along c are held in step, as is the ions' net shift along a and b. The atoms are otherwise free. A barrier is its top over the starting state. That top wasn't tested for a second unstable direction, so a lower way may lie beside it. The polarisation is half the charge that a reversal moves along c, by Berry phases. Those phases, and the images' and the reversed state's energies, are at (¼, ¼, ¼). The steepest slope is the field along c at which the band's own path would run downhill throughout. Nothing is relaxed in a field, so it only estimates the intrinsic coercive field. Real films switch by nuclei and moving walls, at lower fields. The free path holds no atoms, and its barrier depends on the cell's size. It was searched with PET-MAD, on which its way between the saddles rests. The other methods have only the saddle that is highest in the main one.", "known_errors": ["The checks against measurements give mean differences, for r²SCAN+rVV10 unless another method is named. Our marks were set beforehand. A value's is in brackets, and changes between compositions or stresses have to be within 50% of their size, with 80% going the right way.", "The polarisation by the tetragonal route, against spontaneous ones inferred from Y-doped HfO2 films: 12% off on 3 values (mark 20%). This met our marks.", "That polarisation, against √3 times the remanent one of (111) HfO2 films with Ce, Y or Zr: 2.1 times as large on 5 values (mark 20%); the changes are 46% off; 2 of 2 go the right way. This missed our marks. A remanent value counts only the part of a film that is polar and switches.", "The steepest slope of a uniform reversal's energy against its polarisation, on the route where it's least, against the coercive fields along c of (111) HfO2 films with Ce, Y or Zr: 7.7 times as large on 5 values (mark 50%). This missed our marks. Films switch by nuclei and moving walls.", "Barriers have no measured values. Other dopants weren't checked, nor the effects of vacancies or strain.", "VASP's r²SCAN+rVV10 differs by 4% on 22 barriers (of 74 meV per formula unit on average).", "In undoped crystals, on 24 barriers (of 106 meV per formula unit on average), the differences from the RPA are 5% for r²SCAN+rVV10, 7% for r²SCAN, 5% for PBEsol, 9% for LDA and 12% for HSE06.", "The free path is searched twice, the second time harder, and the lower sound one is kept. ", "Our DFT code warns that the Berry phases' mesh is coarse, but 2×2×4 k-points changed 15 polarisations by 0.3% at most.", "Another quasi-random arrangement of the dopants changed 48 uniform barriers by 11% on average, and 37 meV per formula unit at most."], "doubts": ["Some of these results are doubtful; see the notes after them."], "starting_state": {"r²SCAN+rVV10": {"a_b_c_A": [5.284, 5.071, 5.122], "volume_per_cation_site_A3": 34.31, "by_element": {"Nb": {"coordination": 6.2, "bond_A": 2.033, "bader_charge_e": 2.87}, "Zr": {"coordination": 6.5, "bond_A": 2.142, "bader_charge_e": 2.69}, "Sr": {"coordination": 6.9, "bond_A": 2.399, "bader_charge_e": 1.59}, "O": {"coordination": 3.2, "bond_A": 2.129, "bader_charge_e": -1.32}}, "mean_anion_shifts_from_fluorite_A": {"tetragonal_along_a": 0.353, "polar_along_c": 0.255, "antipolar_along_c": 0.245}}, "gap_eV": {"r²SCAN+rVV10": 3.49, "HSE06": 4.57}}, "uniform_reversal": {"by the tetragonal structure": {"motion": "The threefold oxygens go back through their fluorite sites, and the same layers end polar.", "barrier_meV_per_formula_unit": {"r²SCAN+rVV10": 25.2, "PBEsol": 27.9, "HSE06": 24.7}, "polarisation_uC_per_cm2": {"r²SCAN+rVV10": 50.1, "r²SCAN": 46.7, "PBEsol": 50.9, "LDA": 53.6}, "steepest_slope_as_a_field_there_and_back_MV_per_cm": {"r²SCAN+rVV10": [7.2, 11.3], "r²SCAN": [6.9, 15.4], "PBEsol": [7.5, 12.9], "LDA": [6.4, 10.2]}, "reversed_state's_energy_meV_per_formula_unit": {"r²SCAN": -16.0, "LDA": -14.5}, "r²SCAN+rVV10": {"tetragonal_minimum": "a distorted one, in which only 42% of the Hf and Zr that could have eight bonds keep them", "anions'_mean_travel_against_the_cations_A": 0.543, "effective_charge_of_an_anion_over_that_travel_e": -1.98, "images": {"charge_switched_uC_per_cm2": [0.0, 7.2, 15.6, 26.0, 31.9, 37.0, 39.3, 51.7, 66.2, 73.9, 82.6, 91.4, 100.2], "energy_meV_per_formula_unit": [0.0, 5.8, 18.3, 25.2, 20.7, 10.1, 4.6, 10.4, 14.3, 3.2, -10.2], "largest_force_left_eV_per_A": 0.05}}, "top": {"r²SCAN+rVV10": {"a_b_c_A": [5.276, 5.1, 5.117], "volume_per_cation_site_A3": 34.42, "by_element": {"Nb": {"coordination": 5.1, "bond_A": 1.972, "bader_charge_e": 2.85}, "Zr": {"coordination": 6.2, "bond_A": 2.134, "bader_charge_e": 2.69}, "Sr": {"coordination": 7.8, "bond_A": 2.437, "bader_charge_e": 1.6}, "O": {"coordination": 3.0, "bond_A": 2.115, "bader_charge_e": -1.32}}, "mean_anion_shifts_from_fluorite_A": {"tetragonal_along_a": 0.315, "polar_along_c": 0.11, "antipolar_along_c": 0.064}}, "gap_eV": {"r²SCAN+rVV10": 3.43, "HSE06": 4.5}}}, "with the layers changing roles": {"motion": "The spacer layers turn polar as the polar ones turn into spacers. Halfway is the Pbcn structure, or the tetragonal one where the antipolar shift vanishes.", "barrier_meV_per_formula_unit": {"r²SCAN+rVV10": 29.9, "r²SCAN": 24.3, "PBEsol": 30.9, "LDA": 30.5, "HSE06": 28.4}, "polarisation_uC_per_cm2": {"r²SCAN+rVV10": 49.0, "r²SCAN": 44.5, "PBEsol": 49.8, "LDA": 52.2}, "steepest_slope_as_a_field_there_and_back_MV_per_cm": {"r²SCAN+rVV10": [5.8, 6.6], "r²SCAN": [5.6, 6.3], "PBEsol": [6.3, 7.8], "LDA": [5.8, 7.6]}, "reversed_state's_energy_meV_per_formula_unit": {"r²SCAN+rVV10": 5.1, "r²SCAN": 4.9, "PBEsol": 4.8, "LDA": 5.3}, "antipolar_shift_near_halfway_A": {"r²SCAN+rVV10": 0.02, "r²SCAN": 0.02, "PBEsol": 0.02, "LDA": 0.01}, "r²SCAN+rVV10": {"anions'_mean_travel_against_the_cations_A": 0.523, "effective_charge_of_an_anion_over_that_travel_e": -2.0, "images": {"charge_switched_uC_per_cm2": [0.0, 5.3, 11.2, 17.7, 27.1, 35.7, 48.4, 57.3, 66.0, 70.8, 79.2, 84.6, 90.1, 95.4, 97.9], "energy_meV_per_formula_unit": [0.0, 2.5, 9.1, 21.1, 19.8, 21.2, 25.4, 29.3, 30.0, 25.2, 18.0, 10.6, 5.8, 5.1], "largest_force_left_eV_per_A": 0.07}}, "top": {"r²SCAN+rVV10": {"a_b_c_A": [5.291, 5.099, 5.113], "volume_per_cation_site_A3": 34.48, "by_element": {"Nb": {"coordination": 5.6, "bond_A": 2.004, "bader_charge_e": 2.88}, "Zr": {"coordination": 6.1, "bond_A": 2.126, "bader_charge_e": 2.69}, "Sr": {"coordination": 7.6, "bond_A": 2.431, "bader_charge_e": 1.6}, "O": {"coordination": 2.9, "bond_A": 2.113, "bader_charge_e": -1.32}}, "mean_anion_shifts_from_fluorite_A": {"tetragonal_along_a": 0.325, "polar_along_c": -0.114, "antipolar_along_c": 0.097}}, "gap_eV": {"r²SCAN+rVV10": 3.44, "HSE06": 4.52}}}, "across the cation planes": {"motion": "The threefold oxygens go on through a plane of cations, by the Pbcm structure. That moves charge the opposite way to the other two routes.", "barrier_meV_per_formula_unit": {"r²SCAN+rVV10": 116.0, "r²SCAN": 126.7, "PBEsol": 116.0, "LDA": 114.9, "HSE06": 143.0}, "polarisation_uC_per_cm2": {"r²SCAN+rVV10": 72.6, "r²SCAN": 74.6, "PBEsol": 72.0, "LDA": 71.8}, "steepest_slope_as_a_field_there_and_back_MV_per_cm": {"r²SCAN+rVV10": [12.2, 14.8], "r²SCAN": [12.8, 16.1], "PBEsol": [13.1, 15.6], "LDA": [13.3, 15.9]}, "reversed_state's_energy_meV_per_formula_unit": {"r²SCAN+rVV10": 2.7, "r²SCAN": 2.9, "PBEsol": 2.2, "LDA": 1.5}, "r²SCAN+rVV10": {"anions'_mean_travel_against_the_cations_A": 0.779, "effective_charge_of_an_anion_over_that_travel_e": -2.0, "images": {"charge_switched_uC_per_cm2": [0.0, 8.0, 17.2, 28.2, 41.7, 60.3, 81.2, 96.9, 109.1, 120.1, 129.7, 137.8, 145.3], "energy_meV_per_formula_unit": [0.0, 8.1, 23.6, 50.1, 82.2, 108.4, 116.1, 108.5, 81.2, 46.7, 24.4, 10.5, 2.7], "largest_force_left_eV_per_A": 0.07}}, "top": {"r²SCAN+rVV10": {"a_b_c_A": [5.313, 4.971, 5.096], "volume_per_cation_site_A3": 33.65, "by_element": {"Nb": {"coordination": 5.9, "bond_A": 2.014, "bader_charge_e": 2.84}, "Zr": {"coordination": 6.3, "bond_A": 2.135, "bader_charge_e": 2.67}, "Sr": {"coordination": 6.8, "bond_A": 2.437, "bader_charge_e": 1.58}, "O": {"coordination": 3.0, "bond_A": 2.111, "bader_charge_e": -1.31}}, "mean_anion_shifts_from_fluorite_A": {"tetragonal_along_a": 0.364, "polar_along_c": 0.692, "antipolar_along_c": 0.689}}, "gap_eV": {"r²SCAN+rVV10": 3.04, "HSE06": 4.09}}}}, "easiest_uniform_route": {"r²SCAN+rVV10": "by the tetragonal structure", "PBEsol": "by the tetragonal structure", "LDA": "by the tetragonal structure", "HSE06": "by the tetragonal structure"}, "lowest_free_path_found": {"search": "PET-MAD relaxed 14 paths, towards 3 reversed states. The one that was kept, by its r²SCAN+rVV10 top, began as the route by the tetragonal structure, taken as a moving front. It has 2 high summits in PET-MAD, of which r²SCAN+rVV10 refined 2.", "barrier_meV_per_formula_unit": {"r²SCAN+rVV10": 12.2, "r²SCAN": 11.5, "PBEsol": 13.5, "LDA": 11.2, "HSE06": 11.8}, "r²SCAN+rVV10": {"barrier_eV_per_cell": 0.39, "barrier_over_the_lowest_uniform_one": 0.48, "rows_of_oxygen_at_the_top": {"under a fifth of the way": 2, "on their way": 6, "over four fifths of the way": 0}}, "top": {"r²SCAN+rVV10": {"a_b_c_A": [5.267, 5.094, 5.121], "volume_per_cation_site_A3": 34.35, "by_element": {"Nb": {"coordination": 5.5, "bond_A": 1.99, "bader_charge_e": 2.86}, "Zr": {"coordination": 6.3, "bond_A": 2.138, "bader_charge_e": 2.69}, "Sr": {"coordination": 7.8, "bond_A": 2.432, "bader_charge_e": 1.59}, "O": {"coordination": 3.0, "bond_A": 2.119, "bader_charge_e": -1.32}}, "mean_anion_shifts_from_fluorite_A": {"tetragonal_along_a": 0.313, "polar_along_c": 0.109, "antipolar_along_c": 0.067}}, "gap_eV": {"r²SCAN+rVV10": 3.53, "HSE06": 4.61}}}, "changes": {"from": "ZrO2, stress-free", "the barrier to uniform reversal by the tetragonal structure, in meV per formula unit": {"r²SCAN+rVV10": -17.0, "PBEsol": -13.6, "HSE06": -16.4, "methods_agree_on_the_sign": "yes"}, "the barrier to uniform reversal with the layers changing roles, in meV per formula unit": "Not compared, as the two cases' bands pass by different structures halfway.", "the barrier to uniform reversal across the cation planes, in meV per formula unit": {"r²SCAN+rVV10": -13.1, "r²SCAN": -15.7, "PBEsol": -18.8, "LDA": -15.8, "HSE06": -20.8, "methods_agree_on_the_sign": "yes"}, "the barrier on the lowest free path found, in meV per formula unit": {"r²SCAN+rVV10": -30.0, "r²SCAN": -29.3, "PBEsol": -28.1, "LDA": -27.1, "HSE06": -29.1, "methods_agree_on_the_sign": "yes", "note": "The two paths differ in kind, as only one has its rows in step at its top."}, "the polarisation that reverses by the tetragonal structure, in μC/cm²": {"r²SCAN+rVV10": -3.6, "r²SCAN": -5.0, "PBEsol": -3.6, "LDA": -2.8, "methods_agree_on_the_sign": "yes"}, "the polarisation that reverses across the cation planes, in μC/cm²": {"r²SCAN+rVV10": 6.1, "r²SCAN": 6.8, "PBEsol": 5.8, "LDA": 5.7, "methods_agree_on_the_sign": "yes"}}, "r²SCAN+rVV10_structure_at_the_top_by_the_tetragonal_structure": {"cell_A": [[10.551, 0.0, 0.0], [0.0, 10.201, 0.0], [0.0, 0.0, 10.235]], "fractional_positions": {"Nb": "0.0110 0.0033 0.0084; 0.4984 0.5061 0.5161; 0.4969 0.7428 0.7655; 0.7462 0.4950 0.2562", "Zr": "0.0034 0.0020 0.4978; 0.0001 0.2487 0.2561; 0.9844 0.2471 0.7566; 0.0070 0.5047 0.0084; 0.0045 0.4965 0.5075; 0.9949 0.7470 0.2552; 0.9959 0.7451 0.7560; 0.2533 0.0085 0.2551; 0.2435 0.0003 0.7517; 0.2619 0.2459 0.0068; 0.2501 0.2420 0.5073; 0.2406 0.4935 0.7662; 0.2565 0.7505 0.0138; 0.2384 0.7565 0.5083; 0.5109 0.0015 0.0145; 0.5031 0.0012 0.5070; 0.4863 0.2441 0.7512; 0.4860 0.4956 0.0068; 0.4966 0.7482 0.2741; 0.7393 0.9879 0.2695; 0.7384 0.0046 0.7579; 0.7517 0.2469 0.0027; 0.7596 0.2389 0.4992; 0.7469 0.4982 0.7670; 0.7521 0.7487 0.0208; 0.7588 0.7371 0.5152", "Sr": "0.2505 0.5055 0.2660; 0.5060 0.2550 0.2577", "O": "0.1526 0.1404 0.1359; 0.1058 0.1246 0.3807; 0.1400 0.1312 0.6360; 0.0920 0.1207 0.8845; 0.0816 0.3883 0.1497; 0.1425 0.3729 0.4184; 0.0760 0.3954 0.6685; 0.1524 0.3798 0.9067; 0.1305 0.6537 0.1264; 0.0912 0.6378 0.3937; 0.1540 0.6298 0.6372; 0.0982 0.6255 0.8780; 0.0886 0.9025 0.1437; 0.1482 0.8822 0.3850; 0.0903 0.8817 0.6395; 0.1693 0.8858 0.8981; 0.3898 0.1085 0.1198; 0.3532 0.1258 0.3850; 0.3924 0.1098 0.6305; 0.3467 0.1243 0.8698; 0.3603 0.3727 0.1134; 0.4073 0.3869 0.4219; 0.3264 0.3535 0.6522; 0.4007 0.3750 0.8754; 0.4134 0.6301 0.1422; 0.3666 0.6388 0.4227; 0.4153 0.6026 0.6671; 0.3460 0.6196 0.8962; 0.3420 0.8645 0.1483; 0.3983 0.8839 0.3911; 0.3396 0.8504 0.6541; 0.4245 0.8618 0.8941; 0.6646 0.1203 0.1303; 0.6219 0.1137 0.3982; 0.6423 0.1376 0.6409; 0.5942 0.1385 0.8894; 0.6118 0.4248 0.1449; 0.6663 0.3896 0.3980; 0.5801 0.3974 0.6474; 0.6495 0.3901 0.9005; 0.6685 0.6561 0.1808; 0.6000 0.6233 0.4138; 0.6523 0.6461 0.6637; 0.5916 0.6497 0.9061; 0.5901 0.8872 0.1608; 0.6486 0.8683 0.4096; 0.5771 0.8864 0.6701; 0.6764 0.8987 0.9166; 0.9141 0.1263 0.1076; 0.8612 0.1164 0.3670; 0.8935 0.1195 0.6205; 0.8434 0.1309 0.8685; 0.8347 0.3572 0.1622; 0.9057 0.3579 0.4036; 0.8296 0.3596 0.6532; 0.8987 0.3733 0.9000; 0.8930 0.6075 0.1422; 0.8462 0.6097 0.3873; 0.8987 0.6180 0.6366; 0.8476 0.6306 0.8883; 0.8480 0.8661 0.1521; 0.8976 0.8620 0.4021; 0.8355 0.8626 0.6582; 0.9257 0.8764 0.9056"}}, "notes_on_the_results": {"doubts": ["In r²SCAN the band with the layers changing roles turns sharply at its highest image, which thus wasn't climbing when the band ended. So that barrier is only that image's height, and may be no saddle's."]}, "run_times": ["tighter r²SCAN+rVV10 relaxations of the phases in our DFT code, 12 runs (96 atoms): 55 to 99 s each on 8 vCPUs (AMD EPYC 9755).", "one route's r²SCAN+rVV10 relaxations and elastic bands in our DFT code, with starts and steps from PET-MAD, 4 runs (96 atoms): 538 to 3,023 s each on 8 vCPUs (AMD EPYC 9755, Intel Xeon 6975P-C).", "a search for paths with PET-MAD, and its r²SCAN+rVV10 saddles in our DFT code, 2 runs (96 atoms): 1,193 to 1,361 s each on 16 vCPUs (Intel Xeon 6975P-C).", "r²SCAN+rVV10 single points in our DFT code, with a search for lower electronic states and Bader charges (96 atoms): 1,684 s on 8 vCPUs (AMD EPYC 9755).", "the phases, bands and saddle relaxed again in r²SCAN, in our DFT code, with steps from PET-MAD (96 atoms): 2,388 s on 8 vCPUs (AMD EPYC 9755).", "tighter r²SCAN relaxations of the phases in our DFT code (96 atoms): 268 s on 8 vCPUs (AMD EPYC 9755).", "r²SCAN single points in our DFT code, with a search for lower electronic states (96 atoms): 615 s on 8 vCPUs (AMD EPYC 9755).", "the phases, bands and saddle relaxed again in PBEsol, in our DFT code, with steps from PET-MAD (96 atoms): 1,432 s on 8 vCPUs (AMD EPYC 9755).", "tighter PBEsol relaxations of the phases in our DFT code (96 atoms): 153 s on 8 vCPUs (AMD EPYC 9755).", "PBEsol single points in our DFT code, with a search for lower electronic states (96 atoms): 177 s on 8 vCPUs (AMD EPYC 9755).", "the phases, bands and saddle relaxed again in LDA, in our DFT code, with steps from PET-MAD (96 atoms): 1,858 s on 8 vCPUs (AMD EPYC 9755).", "tighter LDA relaxations of the phases in our DFT code (96 atoms): 159 s on 8 vCPUs (AMD EPYC 9755).", "LDA single points in our DFT code, with a search for lower electronic states (96 atoms): 203 s on 8 vCPUs (AMD EPYC 9755).", "HSE06 single points in our DFT code, with a search for lower electronic states (96 atoms): 57 s on one H100.", "r²SCAN+rVV10 single points in our DFT code, with a search for lower electronic states and Berry phases (96 atoms): 2,080 s on 8 vCPUs (AMD EPYC 9755).", "r²SCAN single points in our DFT code, with a search for lower electronic states and Berry phases (96 atoms): 2,345 s on 8 vCPUs (AMD EPYC 9755).", "PBEsol single points in our DFT code, with a search for lower electronic states and Berry phases (96 atoms): 866 s on 8 vCPUs (AMD EPYC 9755).", "LDA single points in our DFT code, with a search for lower electronic states and Berry phases (96 atoms): 448 s on 8 vCPUs (AMD EPYC 9755).", "r²SCAN+rVV10 single points in our DFT code, with a search for lower electronic states, 2 runs (96 atoms): 170 to 208 s each on 8 vCPUs (AMD EPYC 9755)."]}